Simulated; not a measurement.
{"material": "amorphous Si₀.₆Ta₀.₄O₁.₆N₀.₄ on monolayer MoTe₂", "family": "amorphous insulators on monolayer channels", "design": {"channel": "MoTe2", "host": "Si", "guest": "Ta", "share": 0.4, "nitrogen": 0.2}, "what": "one periodic stack of amorphous Si₀.₆Ta₀.₄O₁.₆N₀.₄ and monolayer MoTe₂, with two interfaces", "formula": "Mo12Ta20H8N20O84Si30Te24", "method": "A stack is periodic, with one perfect trigonal prismatic sheet of 12 formula units between the two faces of a film of the insulator. The film was melted and quenched alone by the learned potential PET-MAD, with every mass set to 25 u, and four hydrogens on each face, which extra anions balance (two H₂O in an oxide). Restraints kept it within 21 Å, the anions apart, and each hydrogen on an anion near its face. That potential, with D3's dispersion, laid the sheet on the film and set the stack's height. Then r²SCAN+rVV10 relaxed its atoms for up to about eight steps at Γ, and r²SCAN at one other k-point lined up the sheet and the film's middle by the potentials at their atoms. The insulator's edges are medians over 6 cells of the glass alone, which PET-MAD quenched and r²SCAN relaxed. They are from PBE0 with 1/ε∞ of exact exchange, in one snapshot of PET-MAD's zero-point and 300 K vibrations. The sheet is cut from the 2H crystal, as r²SCAN+rVV10 relaxes that. Its edges are the free sheet's in HSE06, each moved as spin–orbit coupling moves r²SCAN's. The code is our DFT code, but for the crystal, the spin–orbit shifts and the glass's ε∞, which are VASP's.", "check_against_measurements": {"summary": "This method failed its check, against 20 barriers for holes by photoemission on MoS₂ and WS₂ of one or more layers. A change of insulator was 1.31 eV off (root mean square), where 0.5 was allowed and predicting no change gives 1.28. The values were 1.0 eV off, and the worst, one each of TiO₂ and ZnO, 2.5 eV. Three changes of channel on silica were 0.95 eV off, against 0.57. Six conduction edges by internal photoemission were from 0.4 eV too low to 1.4 eV too high. These figures are from before hydrogen was tethered to the anions in the melt. The channel's gap, which the barrier for electrons subtracts, is unchecked, as are the density, the permittivity and the bonds.", "properties": {}}, "caveats": ["The barriers rest on the dipoles of the film's faces, which the potential and the assumed amount of hydrogen set, and the standard errors leave that out. The potential feels no long-range field, and nothing keeps a film unpolarised. So a stack's barriers are for the film's middle, between faces whose own can differ by 2 eV. An insulator that is grown on a sheet may meet it quite differently, and its screening of the sheet's gap isn't included.", "A stack has a gap if r²SCAN gives it over 0.3 eV at its one k-point. The others are averaged in, and the mean is unsound if they are the majority.", "By our own rule, a cell is partly crystallised if its cations' strongest Bragg peak is over half a perfect crystal's. Glassy ones have 0.15 to 0.4 of it, and some lie between.", "The hybrid's gaps of these glasses can miss those of real films by about 2 eV either way. Silica's is 9.9 eV against a measured 8.9 (Afanas'ev and Stesmans, 2000).", "The quick quench leaves defects in some films, such as molecules of water, or silicon with under four anions."], "against_photoemission": "This very pair wasn't compared. In the check's SiO₂ on multilayer MoTe₂, the insulator's conduction edge over the channel's valence edge is 0.28 eV below one group's measured value. Nitrogen moves the valence edge, and this design may miss by another amount.", "this_stack": {"electron_barrier_ev": 1.211, "hole_barrier_ev": 2.885, "r2scan_gap_at_one_k_point_ev": 1.361}, "mean_of_all_stacks": {"electron_barrier_ev": 0.957, "hole_barrier_ev": 3.138, "percent_with_a_gap": 93.75}, "partly_crystallised": false, "strongest_bragg_peak_of_the_cations": 0.211, "closest_pair_across_without_hydrogen": {"atoms": "Te–O", "angstrom": 2.92}, "hydrogens_on_no_anion": 0, "oxygens_with_two_or_more_hydrogens": 0, "silicons_with_under_four_anions": 0, "quench_ps": 14.1, "structure_from_learned_potential": {"lattice_angstrom": [[12.271, 0.0, 0.0], [-6.135, 10.627, 0.0], [0.0, 0.0, 27.136]], "sites_fractional": [["Mo", 0.1679, 0.6834, 0.0639], ["Te", 0.8371, 0.3496, 0.9985], ["Te", 0.8339, 0.3477, 0.1295], ["Mo", 0.335, 0.0169, 0.0634], ["Te", 0.0, 0.6828, 0.9977], ["Te", 0.0012, 0.6834, 0.13], ["Mo", 0.1684, 0.1825, 0.0637], ["Te", 0.8334, 0.8473, 0.9978], ["Te", 0.8372, 0.8529, 0.1304], ["Mo", 0.3357, 0.5159, 0.0646], ["Te", 0.0031, 0.1829, 0.9966], ["Te", 0.0009, 0.1819, 0.1293], ["Mo", 0.4996, 0.848, 0.0629], ["Te", 0.1704, 0.5165, 0.9983], ["Te", 0.1678, 0.5162, 0.1299], ["Mo", 0.5002, 0.3491, 0.0652], ["Te", 0.168, 0.0161, 0.9971], ["Te", 0.1693, 0.0165, 0.1298], ["Mo", 0.6678, 0.6854, 0.0658], ["Te", 0.3361, 0.3496, 0.9979], ["Te", 0.333, 0.3479, 0.1312], ["Mo", 0.836, 0.0164, 0.0625], ["Te", 0.5022, 0.6811, 0.9978], ["Te", 0.5001, 0.6839, 0.1311], ["Mo", 0.667, 0.1827, 0.0627], ["Te", 0.3336, 0.8496, 0.9971], ["Te", 0.3349, 0.8505, 0.1296], ["Mo", 0.8345, 0.5164, 0.0643], ["Te", 0.5007, 0.1852, 0.9971], ["Te", 0.5017, 0.1815, 0.13], ["Mo", 0.0018, 0.8503, 0.0638], ["Te", 0.6658, 0.5191, 0.0007], ["Te", 0.6682, 0.5166, 0.131], ["Mo", 0.0029, 0.3489, 0.0637], ["Te", 0.6668, 0.0149, 0.9964], ["Te", 0.6685, 0.0158, 0.1269], ["O", 0.2978, 0.1293, 0.517], ["Si", 0.5322, 0.6625, 0.5993], ["Si", 0.3825, 0.0564, 0.6859], ["N", 0.1776, 0.7654, 0.5943], ["N", 0.1106, 0.5986, 0.4293], ["Si", 0.6922, 0.5172, 0.4555], ["O", 0.8418, 0.1697, 0.299], ["N", 0.5245, 0.9035, 0.79], ["O", 0.5107, 0.5457, 0.3666], ["N", 0.8468, 0.7004, 0.7764], ["O", 0.875, 0.9569, 0.6363], ["O", 0.9555, 0.3447, 0.3844], ["O", 0.046, 0.1872, 0.4047], ["O", 0.722, 0.9692, 0.696], ["O", 0.4338, 0.6642, 0.558], ["O", 0.0338, 0.1419, 0.863], ["Si", 0.6469, 0.4399, 0.8654], ["Si", 0.1621, 0.7268, 0.3922], ["Si", 0.8481, 0.011, 0.5173], ["O", 0.7568, 0.0188, 0.5578], ["O", 0.1572, 0.1642, 0.6863], ["N", 0.6424, 0.3933, 0.4212], ["O", 0.5225, 0.3482, 0.3298], ["O", 0.7481, 0.7639, 0.6934], ["O", 0.3981, 0.0477, 0.8768], ["O", 0.7, 0.2869, 0.3437], ["Si", 0.6373, 0.0414, 0.5515], ["O", 0.8317, 0.6379, 0.4312], ["Ta", 0.6902, 0.9629, 0.7816], ["O", 0.5068, 0.3116, 0.5622], ["Si", 0.4643, 0.2819, 0.6213], ["Si", 0.7413, 0.8697, 0.66], ["O", 0.3178, 0.9315, 0.7903], ["O", 0.9682, 0.1765, 0.7861], ["Si", 0.9765, 0.974, 0.5955], ["O", 0.6966, 0.1888, 0.5652], ["O", 0.7982, 0.1391, 0.4215], ["O", 0.6488, 0.0384, 0.3514], ["O", 0.9893, 0.6131, 0.5231], ["Ta", 0.9773, 0.8359, 0.8258], ["Ta", 0.878, 0.6624, 0.3659], ["O", 0.3839, 0.9589, 0.3211], ["Ta", 0.3141, 0.5119, 0.5039], ["Si", 0.0616, 0.1242, 0.8041], ["Si", 0.4645, 0.9625, 0.4673], ["O", 0.2586, 0.7903, 0.8681], ["O", 0.6062, 0.031, 0.492], ["O", 0.3347, 0.1282, 0.7236], ["Si", 0.4658, 0.9955, 0.7729], ["O", 0.9283, 0.3363, 0.6108], ["O", 0.9232, 0.3645, 0.4878], ["O", 0.722, 0.1879, 0.6598], ["O", 0.4761, 0.0219, 0.7144], ["O", 0.256, 0.4495, 0.3509], ["N", 0.3369, 0.8715, 0.5046], ["O", 0.0367, 0.8891, 0.6084], ["O", 0.7212, 0.503, 0.5131], ["Ta", 0.4358, 0.8628, 0.348], ["Ta", 0.498, 0.488, 0.6921], ["O", 0.5468, 0.8395, 0.3022], ["O", 0.1434, 0.3374, 0.6346], ["Ta", 0.3579, 0.7896, 0.5673], ["Si", 0.7822, 0.1287, 0.6963], ["N", 0.3947, 0.5988, 0.4406], ["O", 0.6066, 0.5863, 0.4577], ["O", 0.9971, 0.9768, 0.7897], ["O", 0.8569, 0.6486, 0.5929], ["O", 0.4239, 0.0636, 0.4485], ["N", 0.7832, 0.458, 0.8243], ["O", 0.6032, 0.5762, 0.7458], ["Si", 0.0699, 0.5607, 0.7273], ["O", 0.7654, 0.5162, 0.3355], ["Si", 0.7746, 0.2778, 0.6104], ["Si", 0.1564, 0.0811, 0.2818], ["O", 0.1022, 0.116, 0.2332], ["O", 0.6315, 0.8006, 0.62], ["Si", 0.8752, 0.5806, 0.7855], ["O", 0.2213, 0.0035, 0.2622], ["Si", 0.2614, 0.2046, 0.7292], ["O", 0.6247, 0.7715, 0.4019], ["O", 0.0051, 0.5178, 0.8882], ["O", 0.0066, 0.6799, 0.8207], ["O", 0.7495, 0.3938, 0.6076], ["Ta", 0.2422, 0.5439, 0.3999], ["N", 0.5683, 0.4202, 0.6502], ["O", 0.2025, 0.1936, 0.7835], ["O", 0.7634, 0.9308, 0.4709], ["Si", 0.1755, 0.2232, 0.6308], ["O", 0.0579, 0.448, 0.6931], ["Si", 0.7301, 0.7155, 0.7503], ["Si", 0.2836, 0.9289, 0.8481], ["O", 0.8256, 0.935, 0.2721], ["Ta", 0.7029, 0.5101, 0.5809], ["N", 0.6396, 0.5727, 0.8689], ["N", 0.3375, 0.3807, 0.519], ["N", 0.7677, 0.0347, 0.8478], ["Si", 0.3548, 0.2646, 0.5438], ["O", 0.2015, 0.857, 0.4184], ["N", 0.2777, 0.7062, 0.3633], ["Ta", 0.0366, 0.7608, 0.5665], ["O", 0.9308, 0.2, 0.6839], ["O", 0.0741, 0.1225, 0.5933], ["Ta", 0.1272, 0.634, 0.8431], ["O", 0.3435, 0.756, 0.6415], ["O", 0.4578, 0.5827, 0.6495], ["O", 0.9512, 0.1508, 0.4982], ["Ta", 0.1622, 0.1457, 0.384], ["O", 0.745, 0.1287, 0.7531], ["O", 0.3878, 0.4381, 0.2701], ["Ta", 0.9827, 0.2718, 0.4486], ["Ta", 0.2541, 0.9786, 0.4753], ["O", 0.2652, 0.9251, 0.669], ["Si", 0.0169, 0.3329, 0.655], ["O", 0.3147, 0.2966, 0.3969], ["O", 0.0426, 0.6986, 0.3546], ["O", 0.8039, 0.965, 0.3596], ["Si", 0.2303, 0.7822, 0.654], ["O", 0.1478, 0.92, 0.8522], ["Ta", 0.0621, 0.5306, 0.4936], ["N", 0.5084, 0.9317, 0.5794], ["Si", 0.8913, 0.9291, 0.3251], ["N", 0.1396, 0.5737, 0.7836], ["Si", 0.6479, 0.381, 0.362], ["N", 0.1557, 0.4205, 0.4603], ["O", 0.136, 0.6911, 0.6966], ["Si", 0.5375, 0.626, 0.4169], ["O", 0.7307, 0.4298, 0.9137], ["N", 0.5155, 0.3079, 0.8581], ["O", 0.8507, 0.7832, 0.3366], ["O", 0.4601, 0.1574, 0.6427], ["O", 0.9119, 0.9366, 0.5413], ["O", 0.6629, 0.2006, 0.8779], ["Si", 0.5192, 0.1776, 0.8528], ["O", 0.6057, 0.5955, 0.5773], ["O", 0.885, 0.8179, 0.8771], ["Ta", 0.7077, 0.988, 0.2916], ["O", 0.535, 0.1341, 0.7983], ["O", 0.1682, 0.0431, 0.431], ["O", 0.2089, 0.58, 0.5352], ["O", 0.2559, 0.2043, 0.3148], ["O", 0.7056, 0.814, 0.7808], ["Ta", 0.3937, 0.39, 0.3364], ["O", 0.6446, 0.0359, 0.2372], ["Si", 0.916, 0.1636, 0.8438], ["N", 0.5005, 0.8987, 0.4178], ["N", 0.3174, 0.2583, 0.6079], ["Ta", 0.8344, 0.3865, 0.8767], ["O", 0.9265, 0.5338, 0.7404], ["O", 0.9094, 0.2825, 0.8636], ["N", 0.0476, 0.02, 0.3287], ["O", 0.3586, 0.3552, 0.7217], ["Ta", 0.6805, 0.9452, 0.4154], ["Ta", 0.8023, 0.2208, 0.3581], ["O", 0.1042, 0.8687, 0.5129], ["H", 0.0255, 0.1173, 0.2387], ["H", 0.3228, 0.4523, 0.2576], ["H", 0.5566, 0.9894, 0.2288], ["H", 0.2791, 0.9915, 0.2836], ["H", 0.7499, 0.9765, 0.8771], ["H", 0.5679, 0.5743, 0.8514], ["H", 0.6824, 0.1347, 0.8681], ["H", 0.7152, 0.6595, 0.8737]]}, "structure_after_r2scan": {"lattice_angstrom": [[12.271, 0.0, 0.0], [-6.135, 10.627, 0.0], [0.0, 0.0, 27.136]], "sites_fractional": [["Mo", 0.2161, 0.739, 0.0595], ["Te", 0.8829, 0.4023, 0.995], ["Te", 0.8841, 0.4051, 0.124], ["Mo", 0.3837, 0.072, 0.0604], ["Te", 0.0514, 0.7403, 0.9922], ["Te", 0.0501, 0.7389, 0.1261], ["Mo", 0.218, 0.24, 0.0593], ["Te", 0.8847, 0.9072, 0.9931], ["Te", 0.8867, 0.9092, 0.1266], ["Mo", 0.3871, 0.5739, 0.0595], ["Te", 0.054, 0.2393, 0.9917], ["Te", 0.0532, 0.2413, 0.1259], ["Mo", 0.5496, 0.9031, 0.0599], ["Te", 0.2204, 0.5743, 0.993], ["Te", 0.2178, 0.5717, 0.1251], ["Mo", 0.5509, 0.4054, 0.06], ["Te", 0.2177, 0.0719, 0.9933], ["Te", 0.2168, 0.0724, 0.1258], ["Mo", 0.7179, 0.7441, 0.0609], ["Te", 0.3862, 0.4065, 0.9929], ["Te", 0.3845, 0.406, 0.1259], ["Mo", 0.8893, 0.0755, 0.059], ["Te", 0.5524, 0.7402, 0.9929], ["Te", 0.5504, 0.7396, 0.1273], ["Mo", 0.7125, 0.2373, 0.0588], ["Te", 0.3841, 0.9059, 0.9939], ["Te", 0.3836, 0.9048, 0.1263], ["Mo", 0.8855, 0.575, 0.0588], ["Te", 0.5449, 0.2366, 0.9936], ["Te", 0.5503, 0.2388, 0.1269], ["Mo", 0.0502, 0.9048, 0.0595], ["Te", 0.7172, 0.5782, 0.9951], ["Te", 0.7191, 0.5744, 0.1258], ["Mo", 0.0534, 0.4042, 0.0584], ["Te", 0.7168, 0.0702, 0.9938], ["Te", 0.7204, 0.0742, 0.1237], ["O", 0.2835, 0.1172, 0.5189], ["Si", 0.5222, 0.6495, 0.6005], ["Si", 0.3708, 0.0446, 0.6883], ["N", 0.1668, 0.7524, 0.5957], ["N", 0.1006, 0.5874, 0.4316], ["Si", 0.6769, 0.504, 0.4568], ["O", 0.8188, 0.151, 0.2982], ["N", 0.5216, 0.8929, 0.7899], ["O", 0.4965, 0.5317, 0.3683], ["N", 0.8414, 0.6876, 0.7769], ["O", 0.8665, 0.9473, 0.6347], ["O", 0.9386, 0.3273, 0.3837], ["O", 0.0314, 0.1737, 0.4054], ["O", 0.716, 0.9584, 0.6955], ["O", 0.4241, 0.6533, 0.5594], ["O", 0.0236, 0.1252, 0.8659], ["Si", 0.6449, 0.4335, 0.8653], ["Si", 0.1503, 0.7148, 0.3942], ["Si", 0.838, 0.9973, 0.5163], ["O", 0.746, 0.0003, 0.5578], ["O", 0.1451, 0.1499, 0.6868], ["N", 0.6243, 0.379, 0.4231], ["O", 0.507, 0.3344, 0.3312], ["O", 0.7487, 0.7563, 0.6936], ["O", 0.3926, 0.043, 0.8766], ["O", 0.6806, 0.2696, 0.346], ["Si", 0.6288, 0.0263, 0.5523], ["O", 0.8173, 0.6217, 0.4321], ["Ta", 0.688, 0.9558, 0.7835], ["O", 0.4957, 0.2982, 0.5634], ["Si", 0.455, 0.2712, 0.6228], ["Si", 0.7357, 0.8587, 0.6604], ["O", 0.3129, 0.92, 0.7917], ["O", 0.9442, 0.1541, 0.7914], ["Si", 0.9694, 0.9639, 0.5946], ["O", 0.6915, 0.1753, 0.5638], ["O", 0.782, 0.1248, 0.4218], ["O", 0.6301, 0.0195, 0.3513], ["O", 0.9786, 0.6009, 0.5242], ["Ta", 0.9716, 0.8242, 0.827], ["Ta", 0.8648, 0.6487, 0.3673], ["O", 0.365, 0.9457, 0.3237], ["Ta", 0.2993, 0.4974, 0.5056], ["Si", 0.0457, 0.1085, 0.8064], ["Si", 0.45, 0.9445, 0.4697], ["O", 0.2554, 0.7847, 0.8702], ["O", 0.5942, 0.009, 0.4927], ["O", 0.3193, 0.1125, 0.7266], ["Si", 0.4604, 0.984, 0.774], ["O", 0.9197, 0.3249, 0.6112], ["O", 0.9082, 0.3526, 0.487], ["O", 0.7121, 0.173, 0.6586], ["O", 0.4659, 0.0098, 0.7154], ["O", 0.2421, 0.437, 0.353], ["N", 0.3239, 0.8525, 0.5069], ["O", 0.028, 0.878, 0.6085], ["O", 0.708, 0.4899, 0.5142], ["Ta", 0.4211, 0.8515, 0.3485], ["Ta", 0.4877, 0.4754, 0.6936], ["O", 0.527, 0.8222, 0.3028], ["O", 0.1336, 0.3254, 0.6352], ["Ta", 0.3516, 0.7795, 0.5699], ["Si", 0.7721, 0.1159, 0.6963], ["N", 0.3805, 0.5858, 0.4427], ["O", 0.5949, 0.5769, 0.4593], ["O", 0.9868, 0.9633, 0.7902], ["O", 0.8465, 0.6357, 0.5945], ["O", 0.4126, 0.0502, 0.4538], ["N", 0.7825, 0.4517, 0.8289], ["O", 0.5972, 0.5688, 0.7449], ["Si", 0.0641, 0.5499, 0.729], ["O", 0.751, 0.501, 0.338], ["Si", 0.7658, 0.2641, 0.6098], ["Si", 0.1401, 0.0704, 0.2819], ["O", 0.0915, 0.1091, 0.2328], ["O", 0.6224, 0.787, 0.6217], ["Si", 0.8708, 0.5688, 0.7876], ["O", 0.2042, 0.9913, 0.2635], ["Si", 0.2473, 0.191, 0.7306], ["O", 0.6058, 0.7581, 0.4024], ["O", 0.0058, 0.5069, 0.886], ["O", 0.0049, 0.6708, 0.8213], ["O", 0.7378, 0.3785, 0.6073], ["Ta", 0.2298, 0.5329, 0.4014], ["N", 0.5601, 0.4105, 0.6509], ["O", 0.1851, 0.1842, 0.7839], ["O", 0.7552, 0.9165, 0.4698], ["Si", 0.1658, 0.2115, 0.6317], ["O", 0.0517, 0.4388, 0.6933], ["Si", 0.7268, 0.7065, 0.7507], ["Si", 0.2787, 0.9211, 0.8494], ["O", 0.8054, 0.9137, 0.2736], ["Ta", 0.6925, 0.4973, 0.582], ["N", 0.6349, 0.565, 0.8681], ["N", 0.3294, 0.3708, 0.5203], ["N", 0.7537, 0.0189, 0.8517], ["Si", 0.3443, 0.2535, 0.5454], ["O", 0.193, 0.8461, 0.4202], ["N", 0.2643, 0.6935, 0.3647], ["Ta", 0.0262, 0.7478, 0.5677], ["O", 0.922, 0.1904, 0.6855], ["O", 0.0674, 0.1123, 0.5928], ["Ta", 0.1275, 0.6279, 0.8435], ["O", 0.3324, 0.745, 0.6433], ["O", 0.4469, 0.5688, 0.6503], ["O", 0.937, 0.1395, 0.4982], ["Ta", 0.1469, 0.1322, 0.3844], ["O", 0.7336, 0.1168, 0.7527], ["O", 0.374, 0.4254, 0.2715], ["Ta", 0.9669, 0.2594, 0.4481], ["Ta", 0.2406, 0.9684, 0.4761], ["O", 0.2546, 0.9142, 0.6699], ["Si", 0.0081, 0.3225, 0.656], ["O", 0.2995, 0.2823, 0.3974], ["O", 0.0301, 0.6857, 0.3573], ["O", 0.7878, 0.9533, 0.3607], ["Si", 0.2186, 0.7707, 0.6555], ["O", 0.1424, 0.9119, 0.8526], ["Ta", 0.0493, 0.5153, 0.4954], ["N", 0.5008, 0.9214, 0.5822], ["Si", 0.8738, 0.9152, 0.3265], ["N", 0.1394, 0.5677, 0.7838], ["Si", 0.6312, 0.3664, 0.3639], ["N", 0.1414, 0.4063, 0.4614], ["O", 0.1239, 0.6797, 0.6976], ["Si", 0.5228, 0.6127, 0.4184], ["O", 0.7203, 0.4192, 0.9158], ["N", 0.5128, 0.303, 0.8551], ["O", 0.8374, 0.7715, 0.3403], ["O", 0.4481, 0.1466, 0.6453], ["O", 0.9069, 0.9271, 0.54], ["O", 0.6565, 0.1946, 0.8786], ["Si", 0.5142, 0.1716, 0.8523], ["O", 0.5955, 0.5833, 0.5777], ["O", 0.8796, 0.802, 0.8785], ["Ta", 0.6879, 0.9684, 0.29], ["O", 0.5308, 0.1227, 0.7989], ["O", 0.1547, 0.0299, 0.4318], ["O", 0.1909, 0.5564, 0.5388], ["O", 0.2395, 0.1929, 0.3157], ["O", 0.7037, 0.8065, 0.7806], ["Ta", 0.3784, 0.3772, 0.3372], ["O", 0.628, 0.0041, 0.2324], ["Si", 0.9025, 0.1454, 0.8509], ["N", 0.4847, 0.8868, 0.4185], ["N", 0.3088, 0.2492, 0.6094], ["Ta", 0.8319, 0.3775, 0.8829], ["O", 0.92, 0.5187, 0.7428], ["O", 0.9004, 0.2649, 0.8731], ["N", 0.0305, 0.01, 0.3286], ["O", 0.3479, 0.3407, 0.7221], ["Ta", 0.6643, 0.9318, 0.4167], ["Ta", 0.7832, 0.2026, 0.3579], ["O", 0.094, 0.8555, 0.5139], ["H", 0.0198, 0.1204, 0.2368], ["H", 0.3091, 0.4083, 0.2478], ["H", 0.544, 0.9636, 0.2188], ["H", 0.2607, 0.9782, 0.285], ["H", 0.7103, 0.975, 0.8834], ["H", 0.5577, 0.5627, 0.8542], ["H", 0.6752, 0.1289, 0.8682], ["H", 0.7078, 0.6529, 0.8743]]}, "definitions": "The barrier for holes is the channel's valence edge less the insulator's, and that for electrons is the insulator's conduction edge less the channel's. By our own rule, the glass's valence edge passes over one filled level for every 20 anions, which in oxides usually puts it 0.2 to 0.7 eV under the highest, and with nitrogen can put it further. Its conduction edge passes over up to as many empty levels that are spread over fewer than ten atoms.", "run_times": ["r²SCAN and HSE06 on the channel in our DFT code, 2 runs (3 to 12 atoms): 17 to 235 s each on 16 vCPUs (AMD EPYC, Intel Xeon).", "melt, quench and vibrations of the glass with PET-MAD, 6 runs (105 atoms): 845 to 952 s each on 4 vCPUs (Intel Xeon).", "r²SCAN relaxation of the glass in our DFT code, 6 runs (105 atoms): 141 to 367 s each on 16 vCPUs (AMD EPYC, Intel Xeon).", "levels of the glass in our DFT code, once with HSE06 and twice with dielectric-dependent PBE0, 6 runs (105 atoms): 187 to 433 s each on 16 vCPUs (AMD EPYC, Intel Xeon).", "melt and quench of the film with PET-MAD, 16 runs (162 atoms): 2,442 to 3,248 s each on 4 vCPUs (AMD EPYC).", "relaxation of the sheet on the film with PET-MAD and D3, 16 runs (198 atoms): 333 to 951 s each on 4 vCPUs (AMD EPYC, Intel Xeon).", "r²SCAN+rVV10 relaxation of the stack in our DFT code, 16 runs (198 atoms): 106 to 210 s each on 16 vCPUs (AMD EPYC, Intel Xeon)."]}